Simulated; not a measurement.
{"formula": "Mg3Au4Ga7", "space_group": "C2/m", "property": "optical response and colour of a metal", "method": {"name": "r²SCAN", "program": "dft", "known_error": "In our tests on 21 metals, its reflectance near 633 nm missed the measured one by 4 percentage points in the median, but by 19 to 28 in copper, TiN and AuAl₂, and in an earlier test by 38 in VN."}, "notes": ["The spectrum is that of independent particles, without local fields or spin–orbit coupling. The free electrons' damping isn't calculated, but taken as 0.1 eV. The transitions between bands are smeared by 0.1 eV, and their lifetimes, which would smooth peaks and dips, are left out.", "A reflectance is a flat surface's at normal incidence, and the colour is that of its mirror reflection in daylight. They and ε are means over polarisations. The film is free-standing and has that mean ε, and the sunlight is AM1.5G. The sphere is far smaller than the wavelength, and a value for a range is a mean over photon energy.", "r²SCAN puts the filled d bands of Au too high, so any transitions from them begin too low, in a true metal by some tenths of an eV.", "The lowest plasmon is taken as the first energy at which ε₁ rises through zero with an ε₂ under 2, or under 5 if that zero is sharp. The strongest peak of energy loss can lie far higher. Over 8 eV ε₁ often grazes zero, so the plasmon can be many eV wide, and another zero could have counted. Its energy hasn't been tested against measurement."], "structure": {"cell": {"a": 15.154, "b": 3.995, "c": 10.062, "beta": 123.46}, "sites": [["Mg", "2a", 0, 0, 0], ["Mg", "4i", 0.3081, 0, 0.3047], ["Au", "4i", 0.1161, 0, 0.8165], ["Au", "4i", 0.3469, 0, 0.7616], ["Ga", "2c", 0, 0, 0.5], ["Ga", "4i", 0.1713, 0, 0.443], ["Ga", "4i", 0.3265, 0, 0.9913], ["Ga", "4i", 0.4787, 0, 0.6706]], "relaxed_in": "r²SCAN", "starting_structure": "a guess, made by putting other elements into a known structure and scaling its cell"}, "values": {"unscreened_plasma_energy_of_free_electrons_eV": 5.67, "least_unscreened_plasma_energy_over_polarisations_eV": 4.44, "polarisation_of_plasmon_and_onset": "in the direction in which the crystal conducts best", "lowest_plasmon_eV": 13.24, "interband_onset_eV": null, "reflectance_percent": {"450 nm": 74, "550 nm": 74, "633 nm": 75, "650 nm": 74}, "permittivity_at_633_nm": {"ε1": -21, "ε2": 29}, "interband_ε2": {"0.5 eV": 134, "0.75 eV": 88, "1 eV": 65, "1.25 eV": 47, "1.5 eV": 37, "2 eV": 28, "3 eV": 12, "5 eV": 3.2}, "plasmonic_quality_−ε1/ε2_at_633_nm": 0.71, "colour_CIELAB": {"L*": 89, "a*": 0, "b*": 0, "C*": 0}, "sunlight_absorbed_by_an_opaque_piece_percent": 23, "daylight_through_a_10_nm_film_percent": 14, "width_of_hyperbolic_range_eV": 0.0, "absorption_of_a_small_sphere_in_water_um2_per_um3": {"400 to 700 nm": 8.8, "700 to 1350 nm": 2.5}, "mean_interband_ε2_from_800_to_2500_nm": 69}, "ground_state": {"method": "r²SCAN", "program": "dft", "energy_above_hull_meV_per_atom": 87, "magnetic_order": "none"}, "notes_on_the_results": {"notes": ["The free electrons' plasma energy is 5.67 eV (6.5 along b, 5.9 at 9° from a and 4.4 nearly perpendicular to the ab plane). The plasmon is given for light polarised in the direction in which the crystal conducts best. With the transitions between bands, the lowest plasmon lies at 13.24 eV, where that polarisation's ε₁ rises through zero and ε₂, with the free electrons' part, is 0.97.", "For light polarised in the direction in which the crystal conducts best, the ε₂ of the transitions between bands is already over 1 at 0.3 eV, the lowest energy that is looked at, so no onset is given. A clear window, in which it stays under 1 just above the plasmon, is looked for only where the plasmon lies under 5 eV.", "At 633 nm, depending on the polarisation, the reflectance runs from 71 to 80%, a contrast of 9 points.", "The absorption of a small sphere of it in water has no strong, clear peak between 0.5 and 5 eV, but rises to 157 μm² per μm³ by 5 eV. The sphere's plasmon needs ε₁ near −3.5 and a small ε₂."]}, "run_times": {"this_property": ["r²SCAN single point with independent-particle optics (14 atoms, 240 k-points, 176 bands, k·p interpolation between the k-points): 55 s on 16 vCPUs (AMD EPYC)."]}}